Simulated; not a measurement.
{"material": "amorphous Al₀.₉Zn₀.₁O₁.₄₅ on 4H-SiC", "family": "amorphous insulators on GaN and silicon carbide", "design": {"channel": "4H-SiC", "host": "Al", "guest": "Zn", "share": 0.1, "nitrogen": 0}, "what": "one periodic stack of amorphous Al₀.₉Zn₀.₁O₁.₄₅ and 4H-SiC(0001), with two interfaces", "formula": "Al44Zn5C120H24O83Si120", "method": "Quenched from the melt with the learned potential PET-MAD, and partly relaxed in r²SCAN with the channel's inner planes held. The barriers use this stack's line-up, HSE06 edges for the channel, and dielectric-dependent PBE0 edges for the vibrating glass. The channel is two mirrored halves, whose backs are capped with hydrogen and face each other across a gap.", "check_against_measurements": {"summary": "Barriers for holes were compared with 18 photoemission values from three groups, mostly of simple oxides on GaN. A change of insulator within one group's values was 0.63 eV off, against 1.03 eV for predicting no change, but among the metal oxides alone it was hardly better than predicting no change. Barriers for electrons failed the same check (1.6 eV off, no better than no change), and oxynitrides, the interface's own dipole and the other properties are unchecked.", "properties": {"barrier for holes": {"bar": "missed, with an error in a change of 0.63 eV, where 0.5 was allowed and predicting no change gives 1.03", "least_change_taken_as_resolved": "0.65 eV"}}, "failed": {"barrier for electrons": "an error in a change of 1.63 eV, against a bar of 0.50 and 1.60 for predicting no change"}}, "known_limit": "Against 12 measured cases on GaN and SiC, ten of this method's conduction edges were within about 0.8 eV, as often high as low. MgO's was about 3 eV too low, and that of an oxide of Al and Ti 1.5 eV too high. So a change in the barrier for electrons between insulators was no better than predicting none.", "caveats": ["By our own rule, a cell is partly crystallised if its cations' strongest Bragg peak is over half a perfect crystal's. Glassy ones have 0.15 to 0.4 of it, and some lie between.", "The hybrid's gaps of these glasses can miss those of real films by about 2 eV either way. Silica's is 9.9 eV against a measured 8.9 (Afanas'ev and Stesmans, 2000), and MgO's barriers on GaN are 2.3 eV for holes and 0.1 for electrons, against a measured 1.2 and 2.8 (Supardan and colleagues, 2019)."], "against_photoemission": "This very pair wasn't compared. In the check's Al₂O₃ on 4H-SiC, the insulator's conduction edge over the channel's valence edge is 0.82 eV below one group's measured value, and the barrier for holes is 0.71 eV above one group's measured value. This design may miss by another amount.", "quench_ps": 13.8, "partly_crystallised": false, "strongest_bragg_peak_of_the_cations": 0.343, "barriers_ev": {"electrons": 0.28, "holes": 3.403}, "r2scan_gap_at_one_k_point_ev": 2.508, "largest_force_left_ev_angstrom": 0.051, "structure_from_learned_potential": {"lattice_angstrom": [[9.228, 5.328, 0.0], [-9.228, 5.328, 0.0], [0.0, 0.0, 46.234]], "sites_fractional": [["Si", 0.0005, 0.5049, 0.595], ["Si", 0.1708, 0.839, 0.5921], ["Si", 0.0018, 0.004, 0.5922], ["Si", 0.1648, 0.3333, 0.5936], ["Si", 0.3332, 0.6661, 0.5938], ["Si", 0.3341, 0.1734, 0.5929], ["Si", 0.5081, 0.506, 0.592], ["Si", 0.6689, 0.838, 0.5916], ["Si", 0.499, 0.0008, 0.5944], ["Si", 0.6625, 0.331, 0.5932], ["Si", 0.8361, 0.6702, 0.592], ["Si", 0.8334, 0.1689, 0.5928], ["C", 0.1679, 0.6696, 0.5798], ["C", 0.3366, 0.0055, 0.5796], ["C", 0.1666, 0.1684, 0.5789], ["C", 0.3354, 0.4999, 0.5804], ["C", 0.4992, 0.8354, 0.5798], ["C", 0.5014, 0.3366, 0.5785], ["C", 0.6707, 0.6713, 0.5782], ["C", 0.8363, 0.0043, 0.5787], ["C", 0.6656, 0.1664, 0.5801], ["C", 0.8312, 0.4999, 0.5803], ["C", 0.0024, 0.8369, 0.5792], ["C", 0.0001, 0.3375, 0.5797], ["Si", 0.1668, 0.6668, 0.5388], ["Si", 0.3343, 0.001, 0.5386], ["Si", 0.1665, 0.1669, 0.5383], ["Si", 0.3334, 0.4997, 0.5389], ["Si", 0.4993, 0.8338, 0.5387], ["Si", 0.5002, 0.3339, 0.5381], ["Si", 0.6672, 0.6671, 0.5379], ["Si", 0.8342, 0.0011, 0.5381], ["Si", 0.6663, 0.1664, 0.5386], ["Si", 0.8327, 0.4995, 0.5388], ["Si", 0.0004, 0.8341, 0.5381], ["Si", 0.0, 0.3344, 0.5388], ["C", 0.1667, 0.5, 0.5248], ["C", 0.3333, 0.8333, 0.5248], ["C", 0.1667, 1.0, 0.5248], ["C", 0.3333, 0.3333, 0.5248], ["C", 0.5, 0.6667, 0.5248], ["C", 0.5, 0.1667, 0.5248], ["C", 0.6667, 0.5, 0.5248], ["C", 0.8333, 0.8333, 0.5248], ["C", 0.6667, 1.0, 0.5248], ["C", 0.8333, 0.3333, 0.5248], ["C", 0.0, 0.6667, 0.5248], ["C", 0.0, 0.1667, 0.5248], ["Si", 0.1667, 0.5, 0.4838], ["Si", 0.3333, 0.8333, 0.4838], ["Si", 0.1667, 1.0, 0.4838], ["Si", 0.3333, 0.3333, 0.4838], ["Si", 0.5, 0.6667, 0.4838], ["Si", 0.5, 0.1667, 0.4838], ["Si", 0.6667, 0.5, 0.4838], ["Si", 0.8333, 0.8333, 0.4838], ["Si", 0.6667, 1.0, 0.4838], ["Si", 0.8333, 0.3333, 0.4838], ["Si", 0.0, 0.6667, 0.4838], ["Si", 0.0, 0.1667, 0.4838], ["C", 0.1667, 0.6667, 0.4702], ["C", 0.3333, 0.0, 0.4702], ["C", 0.1667, 0.1667, 0.4702], ["C", 0.3333, 0.5, 0.4702], ["C", 0.5, 0.8333, 0.4702], ["C", 0.5, 0.3333, 0.4702], ["C", 0.6667, 0.6667, 0.4702], ["C", 0.8333, 0.0, 0.4702], ["C", 0.6667, 0.1667, 0.4702], ["C", 0.8333, 0.5, 0.4702], ["C", 0.0, 0.8333, 0.4702], ["C", 0.0, 0.3333, 0.4702], ["Si", 0.1667, 0.6667, 0.4293], ["Si", 0.3333, 0.0, 0.4293], ["Si", 0.1667, 0.1667, 0.4293], ["Si", 0.3333, 0.5, 0.4293], ["Si", 0.5, 0.8333, 0.4293], ["Si", 0.5, 0.3333, 0.4293], ["Si", 0.6667, 0.6667, 0.4293], ["Si", 0.8333, 0.0, 0.4293], ["Si", 0.6667, 0.1667, 0.4293], ["Si", 0.8333, 0.5, 0.4293], ["Si", 0.0, 0.8333, 0.4293], ["Si", 0.0, 0.3333, 0.4293], ["C", 1.0, 0.5, 0.4159], ["C", 0.1667, 0.8333, 0.4159], ["C", 0.0, 0.0, 0.4159], ["C", 0.1667, 0.3333, 0.4159], ["C", 0.3333, 0.6667, 0.4159], ["C", 0.3333, 0.1667, 0.4159], ["C", 0.5, 0.5, 0.4159], ["C", 0.6667, 0.8333, 0.4159], ["C", 0.5, 1.0, 0.4159], ["C", 0.6667, 0.3333, 0.4159], ["C", 0.8333, 0.6667, 0.4159], ["C", 0.8333, 0.1667, 0.4159], ["Si", 1.0, 0.5, 0.3749], ["Si", 0.1667, 0.8333, 0.3749], ["Si", 0.0, 0.0, 0.3749], ["Si", 0.1667, 0.3333, 0.3749], ["Si", 0.3333, 0.6667, 0.3749], ["Si", 0.3333, 0.1667, 0.3749], ["Si", 0.5, 0.5, 0.3749], ["Si", 0.6667, 0.8333, 0.3749], ["Si", 0.5, 1.0, 0.3749], ["Si", 0.6667, 0.3333, 0.3749], ["Si", 0.8333, 0.6667, 0.3749], ["Si", 0.8333, 0.1667, 0.3749], ["C", 0.1667, 0.6667, 0.3613], ["C", 0.3333, 0.0, 0.3613], ["C", 0.1667, 0.1667, 0.3613], ["C", 0.3333, 0.5, 0.3613], ["C", 0.5, 0.8333, 0.3613], ["C", 0.5, 0.3333, 0.3613], ["C", 0.6667, 0.6667, 0.3613], ["C", 0.8333, 0.0, 0.3613], ["C", 0.6667, 0.1667, 0.3613], ["C", 0.8333, 0.5, 0.3613], ["C", 0.0, 0.8333, 0.3613], ["C", 0.0, 0.3333, 0.3613], ["H", 0.1667, 0.6667, 0.3381], ["H", 0.3333, 0.0, 0.3381], ["H", 0.1667, 0.1667, 0.3381], ["H", 0.3333, 0.5, 0.3381], ["H", 0.5, 0.8333, 0.3381], ["H", 0.5, 0.3333, 0.3381], ["H", 0.6667, 0.6667, 0.3381], ["H", 0.8333, 0.0, 0.3381], ["H", 0.6667, 0.1667, 0.3381], ["H", 0.8333, 0.5, 0.3381], ["H", 0.0, 0.8333, 0.3381], ["H", 0.0, 0.3333, 0.3381], ["Si", 0.9982, 0.5127, 0.0008], ["Si", 0.1682, 0.8363, 0.9996], ["Si", 0.9996, 0.0056, 0.9999], ["Si", 0.1683, 0.3428, 0.9981], ["Si", 0.3343, 0.6714, 0.0009], ["Si", 0.3271, 0.1643, 0.998], ["Si", 0.5036, 0.5052, 0.0015], ["Si", 0.6667, 0.8363, 0.0001], ["Si", 0.4995, 0.0027, 0.9989], ["Si", 0.6657, 0.3376, 0.9987], ["Si", 0.8314, 0.672, 0.9997], ["Si", 0.8317, 0.1723, 0.0018], ["C", 0.1681, 0.671, 0.0145], ["C", 0.3338, 0.003, 0.0133], ["C", 0.1656, 0.1736, 0.0124], ["C", 0.3343, 0.5026, 0.0138], ["C", 0.5016, 0.8378, 0.0134], ["C", 0.4977, 0.3338, 0.0122], ["C", 0.6674, 0.6718, 0.0142], ["C", 0.8318, 0.0039, 0.014], ["C", 0.6649, 0.1714, 0.0133], ["C", 0.8292, 0.5043, 0.0138], ["C", 0.0, 0.8375, 0.0128], ["C", 0.0013, 0.3415, 0.0123], ["Si", 0.167, 0.6677, 0.0547], ["Si", 0.3335, 0.0006, 0.054], ["Si", 0.1668, 0.1683, 0.0538], ["Si", 0.3331, 0.4997, 0.0546], ["Si", 0.5004, 0.8343, 0.0543], ["Si", 0.4994, 0.3328, 0.0538], ["Si", 0.667, 0.6677, 0.0548], ["Si", 0.8328, 0.0002, 0.0546], ["Si", 0.6658, 0.1675, 0.0543], ["Si", 0.8323, 0.5006, 0.0545], ["Si", 0.0001, 0.834, 0.054], ["Si", 0.001, 0.335, 0.0541], ["C", 0.1667, 0.5, 0.068], ["C", 0.3333, 0.8333, 0.068], ["C", 0.1667, 1.0, 0.068], ["C", 0.3333, 0.3333, 0.068], ["C", 0.5, 0.6667, 0.068], ["C", 0.5, 0.1667, 0.068], ["C", 0.6667, 0.5, 0.068], ["C", 0.8333, 0.8333, 0.068], ["C", 0.6667, 1.0, 0.068], ["C", 0.8333, 0.3333, 0.068], ["C", 0.0, 0.6667, 0.068], ["C", 0.0, 0.1667, 0.068], ["Si", 0.1667, 0.5, 0.1089], ["Si", 0.3333, 0.8333, 0.1089], ["Si", 0.1667, 1.0, 0.1089], ["Si", 0.3333, 0.3333, 0.1089], ["Si", 0.5, 0.6667, 0.1089], ["Si", 0.5, 0.1667, 0.1089], ["Si", 0.6667, 0.5, 0.1089], ["Si", 0.8333, 0.8333, 0.1089], ["Si", 0.6667, 1.0, 0.1089], ["Si", 0.8333, 0.3333, 0.1089], ["Si", 0.0, 0.6667, 0.1089], ["Si", 0.0, 0.1667, 0.1089], ["C", 0.1667, 0.6667, 0.1226], ["C", 0.3333, 0.0, 0.1226], ["C", 0.1667, 0.1667, 0.1226], ["C", 0.3333, 0.5, 0.1226], ["C", 0.5, 0.8333, 0.1226], ["C", 0.5, 0.3333, 0.1226], ["C", 0.6667, 0.6667, 0.1226], ["C", 0.8333, 0.0, 0.1226], ["C", 0.6667, 0.1667, 0.1226], ["C", 0.8333, 0.5, 0.1226], ["C", 0.0, 0.8333, 0.1226], ["C", 0.0, 0.3333, 0.1226], ["Si", 0.1667, 0.6667, 0.1634], ["Si", 0.3333, 0.0, 0.1634], ["Si", 0.1667, 0.1667, 0.1634], ["Si", 0.3333, 0.5, 0.1634], ["Si", 0.5, 0.8333, 0.1634], ["Si", 0.5, 0.3333, 0.1634], ["Si", 0.6667, 0.6667, 0.1634], ["Si", 0.8333, 0.0, 0.1634], ["Si", 0.6667, 0.1667, 0.1634], ["Si", 0.8333, 0.5, 0.1634], ["Si", 0.0, 0.8333, 0.1634], ["Si", 0.0, 0.3333, 0.1634], ["C", 1.0, 0.5, 0.1769], ["C", 0.1667, 0.8333, 0.1769], ["C", 0.0, 0.0, 0.1769], ["C", 0.1667, 0.3333, 0.1769], ["C", 0.3333, 0.6667, 0.1769], ["C", 0.3333, 0.1667, 0.1769], ["C", 0.5, 0.5, 0.1769], ["C", 0.6667, 0.8333, 0.1769], ["C", 0.5, 1.0, 0.1769], ["C", 0.6667, 0.3333, 0.1769], ["C", 0.8333, 0.6667, 0.1769], ["C", 0.8333, 0.1667, 0.1769], ["Si", 1.0, 0.5, 0.2178], ["Si", 0.1667, 0.8333, 0.2178], ["Si", 0.0, 0.0, 0.2178], ["Si", 0.1667, 0.3333, 0.2178], ["Si", 0.3333, 0.6667, 0.2178], ["Si", 0.3333, 0.1667, 0.2178], ["Si", 0.5, 0.5, 0.2178], ["Si", 0.6667, 0.8333, 0.2178], ["Si", 0.5, 1.0, 0.2178], ["Si", 0.6667, 0.3333, 0.2178], ["Si", 0.8333, 0.6667, 0.2178], ["Si", 0.8333, 0.1667, 0.2178], ["C", 0.1667, 0.6667, 0.2315], ["C", 0.3333, 0.0, 0.2315], ["C", 0.1667, 0.1667, 0.2315], ["C", 0.3333, 0.5, 0.2315], ["C", 0.5, 0.8333, 0.2315], ["C", 0.5, 0.3333, 0.2315], ["C", 0.6667, 0.6667, 0.2315], ["C", 0.8333, 0.0, 0.2315], ["C", 0.6667, 0.1667, 0.2315], ["C", 0.8333, 0.5, 0.2315], ["C", 0.0, 0.8333, 0.2315], ["C", 0.0, 0.3333, 0.2315], ["H", 0.1667, 0.6667, 0.2546], ["H", 0.3333, 0.0, 0.2546], ["H", 0.1667, 0.1667, 0.2546], ["H", 0.3333, 0.5, 0.2546], ["H", 0.5, 0.8333, 0.2546], ["H", 0.5, 0.3333, 0.2546], ["H", 0.6667, 0.6667, 0.2546], ["H", 0.8333, 0.0, 0.2546], ["H", 0.6667, 0.1667, 0.2546], ["H", 0.8333, 0.5, 0.2546], ["H", 0.0, 0.8333, 0.2546], ["H", 0.0, 0.3333, 0.2546], ["Al", 0.7816, 0.6774, 0.8439], ["Al", 0.2644, 0.2564, 0.8161], ["Al", 0.9482, 0.0836, 0.7962], ["O", 0.2496, 0.1971, 0.6981], ["O", 0.8797, 0.5923, 0.6972], ["O", 0.7719, 0.3126, 0.6728], ["O", 0.2922, 0.4808, 0.6849], ["O", 0.9387, 0.3354, 0.8406], ["O", 0.8491, 0.8104, 0.6708], ["O", 0.5083, 0.0008, 0.9641], ["O", 0.8285, 0.1648, 0.966], ["O", 0.543, 0.5144, 0.6278], ["O", 0.302, 0.9933, 0.7289], ["Al", 0.308, 0.764, 0.8338], ["Al", 0.7788, 0.1756, 0.8401], ["Al", 0.824, 0.5387, 0.7879], ["Al", 0.4802, 0.0061, 0.9275], ["O", 0.6908, 0.5201, 0.9214], ["O", 0.9888, 0.8605, 0.7252], ["O", 0.2033, 0.5158, 0.765], ["Al", 0.9496, 0.8265, 0.7627], ["O", 0.9919, 0.2183, 0.6809], ["Al", 0.2818, 0.4074, 0.756], ["Zn", 0.0884, 0.482, 0.9375], ["Al", 0.2584, 0.1086, 0.9261], ["O", 0.5121, 0.5239, 0.9653], ["O", 0.5205, 0.885, 0.9075], ["O", 0.6437, 0.3936, 0.7949], ["Al", 0.5708, 0.6792, 0.7472], ["O", 0.7837, 0.0549, 0.8125], ["O", 1.0, 0.5182, 0.6295], ["O", 0.3207, 0.8135, 0.7732], ["O", 0.553, 0.838, 0.7428], ["O", 0.635, 0.3105, 0.6291], ["Al", 0.8414, 0.2336, 0.6954], ["Al", 0.3848, 0.7021, 0.8994], ["Al", 0.688, 0.7116, 0.6474], ["O", 0.1427, 0.3104, 0.6284], ["O", 0.4006, 0.2735, 0.9145], ["O", 0.6099, 0.1867, 0.918], ["O", 0.8786, 0.6799, 0.8125], ["Al", 0.4903, 0.2824, 0.7708], ["O", 0.3059, 0.9646, 0.9174], ["O", 0.6853, 0.8377, 0.9637], ["O", 0.6833, 0.0648, 0.6873], ["O", 0.4931, 0.005, 0.6307], ["Al", 0.3614, 0.5263, 0.9499], ["O", 0.1441, 0.8768, 0.6766], ["O", 0.5415, 0.6735, 0.6721], ["O", 0.8112, 0.091, 0.9182], ["O", 0.905, 0.3587, 0.7264], ["Al", 0.1686, 0.2994, 0.6977], ["Al", 0.4859, 0.5243, 0.697], ["O", 0.1722, 0.8615, 0.6277], ["O", 0.5138, 0.3882, 0.6814], ["O", 0.6145, 0.1872, 0.8367], ["O", 0.4288, 0.5102, 0.7342], ["O", 0.4626, 0.6104, 0.9183], ["O", 0.7129, 0.0107, 0.8627], ["O", 0.1702, 0.8288, 0.9652], ["O", 0.2576, 0.4123, 0.8274], ["O", 0.343, 0.197, 0.6278], ["Al", 0.4801, 0.8112, 0.7782], ["O", 0.8461, 0.6898, 0.6282], ["O", 0.7731, 0.8273, 0.9121], ["O", 0.8383, 0.6279, 0.7552], ["O", 0.812, 0.6637, 0.9641], ["O", 0.8793, 0.9299, 0.7752], ["Zn", 0.0706, 0.8889, 0.8255], ["Al", 0.6602, 0.6608, 0.9381], ["Al", 0.3214, 0.9285, 0.6577], ["Zn", 0.4464, 0.5894, 0.8307], ["O", 0.893, 0.4081, 0.9216], ["O", 0.3395, 0.6628, 0.9661], ["Al", 0.5989, 0.3494, 0.8334], ["O", 0.1223, 0.2989, 0.735], ["Al", 0.1692, 0.79, 0.9291], ["O", 0.4924, 0.8671, 0.8159], ["O", 0.6695, 0.6712, 0.7184], ["O", 0.9897, 0.5393, 0.9662], ["O", 0.4037, 0.2349, 0.8329], ["O", 0.2191, 0.6616, 0.9158], ["O", 0.114, 0.8718, 0.781], ["O", 0.3665, 0.6905, 0.8612], ["O", 0.169, 0.6156, 0.814], ["O", 0.3284, 0.6575, 0.6284], ["O", 0.3405, 0.3141, 0.78], ["Al", 0.6256, 0.151, 0.6572], ["O", 0.6755, 0.8362, 0.6261], ["Al", 0.3632, 0.6468, 0.6642], ["Al", 0.0109, 0.8554, 0.6485], ["O", 0.45, 0.1073, 0.6749], ["Al", 0.6588, 0.897, 0.8316], ["Al", 0.4936, 0.3398, 0.6448], ["O", 0.3099, 0.1488, 0.9636], ["Al", 0.57, 0.3321, 0.9278], ["O", 0.6486, 0.7336, 0.8395], ["Al", 0.8396, 0.7335, 0.7044], ["Al", 0.8627, 0.5545, 0.9383], ["Al", 0.021, 0.3642, 0.7556], ["Al", 0.0921, 0.4179, 0.8188], ["O", 0.1068, 0.6856, 0.7349], ["O", 0.4225, 0.102, 0.7866], ["O", 0.6724, 0.3434, 0.9628], ["O", 0.0891, 0.023, 0.9097], ["Al", 0.425, 0.0787, 0.8251], ["O", 0.5183, 0.2786, 0.7351], ["O", 0.9326, 0.8198, 0.8617], ["Al", 0.7807, 0.2325, 0.9334], ["O", 0.8309, 0.1579, 0.6284], ["Zn", 0.5298, 0.9002, 0.7044], ["Zn", 0.8782, 0.5046, 0.6593], ["Al", 0.1523, 0.6479, 0.7727], ["Al", 0.1437, 0.8496, 0.7139], ["Al", 0.4107, 0.1987, 0.7042], ["O", 0.9873, 0.013, 0.965], ["O", 0.9569, 0.4931, 0.7743], ["Al", 0.7015, 0.9406, 0.8973], ["O", 0.0186, 0.2743, 0.7887], ["O", 0.9871, 0.7197, 0.9173], ["Al", 0.9882, 0.168, 0.6439], ["O", 0.0038, 0.0086, 0.6296], ["O", 0.2788, 0.9132, 0.8363], ["O", 0.5159, 0.6677, 0.7844], ["O", 0.3624, 0.8042, 0.6785], ["O", 0.1857, 0.3775, 0.9612], ["Al", 0.9211, 0.5425, 0.731], ["Al", 0.2902, 0.9581, 0.7657], ["Al", 0.9558, 0.8538, 0.8996], ["O", 0.6729, 0.4989, 0.8536], ["O", 0.0967, 0.0943, 0.8171], ["Al", 0.8388, 0.0068, 0.9493]]}, "structure_after_r2scan": {"lattice_angstrom": [[9.228, 5.328, 0.0], [-9.228, 5.328, 0.0], [0.0, 0.0, 46.234]], "sites_fractional": [["Si", 0.9999, 0.5009, 0.5946], ["Si", 0.17, 0.8358, 0.5919], ["Si", 0.0015, 0.9984, 0.5922], ["Si", 0.1638, 0.329, 0.5937], ["Si", 0.3331, 0.6627, 0.5939], ["Si", 0.3358, 0.1704, 0.5928], ["Si", 0.5064, 0.5042, 0.5914], ["Si", 0.6686, 0.8347, 0.5921], ["Si", 0.4994, 0.9971, 0.5945], ["Si", 0.667, 0.3349, 0.5925], ["Si", 0.8351, 0.6674, 0.5912], ["Si", 0.8341, 0.1652, 0.5927], ["C", 0.1682, 0.6671, 0.5801], ["C", 0.3368, 0.0023, 0.5798], ["C", 0.167, 0.1648, 0.5792], ["C", 0.3337, 0.4968, 0.5802], ["C", 0.4994, 0.8324, 0.5799], ["C", 0.502, 0.3352, 0.5784], ["C", 0.6696, 0.6691, 0.578], ["C", 0.8359, 0.0002, 0.5787], ["C", 0.666, 0.1655, 0.5807], ["C", 0.8338, 0.4999, 0.5793], ["C", 0.0025, 0.8337, 0.5788], ["C", 0.0002, 0.3345, 0.5796], ["Si", 0.1669, 0.6664, 0.5389], ["Si", 0.3343, 0.0004, 0.5386], ["Si", 0.1665, 0.1662, 0.5384], ["Si", 0.333, 0.499, 0.5388], ["Si", 0.4994, 0.8332, 0.5388], ["Si", 0.5002, 0.3337, 0.538], ["Si", 0.667, 0.6669, 0.5377], ["Si", 0.8342, 0.0002, 0.5382], ["Si", 0.6663, 0.1661, 0.5389], ["Si", 0.8333, 0.4996, 0.5384], ["Si", 0.0004, 0.8337, 0.538], ["Si", 0.0001, 0.3338, 0.5388], ["C", 0.1667, 0.5, 0.5248], ["C", 0.3333, 0.8333, 0.5248], ["C", 0.1667, 1.0, 0.5248], ["C", 0.3333, 0.3333, 0.5248], ["C", 0.5, 0.6667, 0.5248], ["C", 0.5, 0.1667, 0.5248], ["C", 0.6667, 0.5, 0.5248], ["C", 0.8333, 0.8333, 0.5248], ["C", 0.6667, 1.0, 0.5248], ["C", 0.8333, 0.3333, 0.5248], ["C", 0.0, 0.6667, 0.5248], ["C", 0.0, 0.1667, 0.5248], ["Si", 0.1667, 0.5, 0.4838], ["Si", 0.3333, 0.8333, 0.4838], ["Si", 0.1667, 1.0, 0.4838], ["Si", 0.3333, 0.3333, 0.4838], ["Si", 0.5, 0.6667, 0.4838], ["Si", 0.5, 0.1667, 0.4838], ["Si", 0.6667, 0.5, 0.4838], ["Si", 0.8333, 0.8333, 0.4838], ["Si", 0.6667, 1.0, 0.4838], ["Si", 0.8333, 0.3333, 0.4838], ["Si", 0.0, 0.6667, 0.4838], ["Si", 0.0, 0.1667, 0.4838], ["C", 0.1667, 0.6667, 0.4702], ["C", 0.3333, 0.0, 0.4702], ["C", 0.1667, 0.1667, 0.4702], ["C", 0.3333, 0.5, 0.4702], ["C", 0.5, 0.8333, 0.4702], ["C", 0.5, 0.3333, 0.4702], ["C", 0.6667, 0.6667, 0.4702], ["C", 0.8333, 0.0, 0.4702], ["C", 0.6667, 0.1667, 0.4702], ["C", 0.8333, 0.5, 0.4702], ["C", 0.0, 0.8333, 0.4702], ["C", 0.0, 0.3333, 0.4702], ["Si", 0.1667, 0.6667, 0.4293], ["Si", 0.3333, 0.0, 0.4293], ["Si", 0.1667, 0.1667, 0.4293], ["Si", 0.3333, 0.5, 0.4293], ["Si", 0.5, 0.8333, 0.4293], ["Si", 0.5, 0.3333, 0.4293], ["Si", 0.6667, 0.6667, 0.4293], ["Si", 0.8333, 0.0, 0.4293], ["Si", 0.6667, 0.1667, 0.4293], ["Si", 0.8333, 0.5, 0.4293], ["Si", 0.0, 0.8333, 0.4293], ["Si", 0.0, 0.3333, 0.4293], ["C", 1.0, 0.5, 0.4159], ["C", 0.1667, 0.8333, 0.4159], ["C", 0.0, 0.0, 0.4159], ["C", 0.1667, 0.3333, 0.4159], ["C", 0.3333, 0.6667, 0.4159], ["C", 0.3333, 0.1667, 0.4159], ["C", 0.5, 0.5, 0.4159], ["C", 0.6667, 0.8333, 0.4159], ["C", 0.5, 1.0, 0.4159], ["C", 0.6667, 0.3333, 0.4159], ["C", 0.8333, 0.6667, 0.4159], ["C", 0.8333, 0.1667, 0.4159], ["Si", 1.0, 0.5, 0.3749], ["Si", 0.1667, 0.8333, 0.3749], ["Si", 0.0, 0.0, 0.3749], ["Si", 0.1667, 0.3333, 0.3749], ["Si", 0.3333, 0.6667, 0.3749], ["Si", 0.3333, 0.1667, 0.3749], ["Si", 0.5, 0.5, 0.3749], ["Si", 0.6667, 0.8333, 0.3749], ["Si", 0.5, 1.0, 0.3749], ["Si", 0.6667, 0.3333, 0.3749], ["Si", 0.8333, 0.6667, 0.3749], ["Si", 0.8333, 0.1667, 0.3749], ["C", 0.1667, 0.6667, 0.3613], ["C", 0.3333, 0.0, 0.3613], ["C", 0.1667, 0.1667, 0.3613], ["C", 0.3333, 0.5, 0.3613], ["C", 0.5, 0.8333, 0.3613], ["C", 0.5, 0.3333, 0.3613], ["C", 0.6667, 0.6667, 0.3613], ["C", 0.8333, 0.0, 0.3613], ["C", 0.6667, 0.1667, 0.3613], ["C", 0.8333, 0.5, 0.3613], ["C", 0.0, 0.8333, 0.3613], ["C", 0.0, 0.3333, 0.3613], ["H", 0.1667, 0.6667, 0.3381], ["H", 0.3333, 0.0, 0.3381], ["H", 0.1667, 0.1667, 0.3381], ["H", 0.3333, 0.5, 0.3381], ["H", 0.5, 0.8333, 0.3381], ["H", 0.5, 0.3333, 0.3381], ["H", 0.6667, 0.6667, 0.3381], ["H", 0.8333, 0.0, 0.3381], ["H", 0.6667, 0.1667, 0.3381], ["H", 0.8333, 0.5, 0.3381], ["H", 0.0, 0.8333, 0.3381], ["H", 0.0, 0.3333, 0.3381], ["Si", 0.9965, 0.5061, 0.0008], ["Si", 0.1652, 0.8305, 0.9997], ["Si", 0.9993, 0.001, 0.9999], ["Si", 0.1662, 0.3369, 0.9989], ["Si", 0.3339, 0.6681, 0.0013], ["Si", 0.3256, 0.1583, 0.9975], ["Si", 0.5024, 0.4996, 0.0021], ["Si", 0.6648, 0.8309, 0.0005], ["Si", 0.4976, 0.9968, 0.9993], ["Si", 0.6641, 0.3318, 0.9985], ["Si", 0.8286, 0.665, 0.9994], ["Si", 0.8301, 0.1671, 0.0016], ["C", 0.1663, 0.666, 0.0143], ["C", 0.3318, 0.998, 0.0131], ["C", 0.1654, 0.169, 0.0124], ["C", 0.3332, 0.4985, 0.014], ["C", 0.5006, 0.8336, 0.0139], ["C", 0.4961, 0.3283, 0.0121], ["C", 0.6661, 0.6669, 0.0144], ["C", 0.8313, 0.0, 0.0139], ["C", 0.6638, 0.1665, 0.0131], ["C", 0.8281, 0.4991, 0.0137], ["C", 0.9976, 0.8325, 0.0127], ["C", 0.9991, 0.3362, 0.0124], ["Si", 0.1667, 0.6668, 0.0547], ["Si", 0.3331, 0.9997, 0.0539], ["Si", 0.1669, 0.1674, 0.0538], ["Si", 0.3329, 0.4991, 0.0547], ["Si", 0.5003, 0.8336, 0.0545], ["Si", 0.4991, 0.3315, 0.0538], ["Si", 0.667, 0.667, 0.0549], ["Si", 0.8326, 0.9996, 0.0546], ["Si", 0.6657, 0.1667, 0.0542], ["Si", 0.832, 0.4998, 0.0544], ["Si", 0.9994, 0.8329, 0.0539], ["Si", 0.0004, 0.334, 0.0542], ["C", 0.1667, 0.5, 0.068], ["C", 0.3333, 0.8333, 0.068], ["C", 0.1667, 1.0, 0.068], ["C", 0.3333, 0.3333, 0.068], ["C", 0.5, 0.6667, 0.068], ["C", 0.5, 0.1667, 0.068], ["C", 0.6667, 0.5, 0.068], ["C", 0.8333, 0.8333, 0.068], ["C", 0.6667, 1.0, 0.068], ["C", 0.8333, 0.3333, 0.068], ["C", 0.0, 0.6667, 0.068], ["C", 0.0, 0.1667, 0.068], ["Si", 0.1667, 0.5, 0.1089], ["Si", 0.3333, 0.8333, 0.1089], ["Si", 0.1667, 1.0, 0.1089], ["Si", 0.3333, 0.3333, 0.1089], ["Si", 0.5, 0.6667, 0.1089], ["Si", 0.5, 0.1667, 0.1089], ["Si", 0.6667, 0.5, 0.1089], ["Si", 0.8333, 0.8333, 0.1089], ["Si", 0.6667, 1.0, 0.1089], ["Si", 0.8333, 0.3333, 0.1089], ["Si", 0.0, 0.6667, 0.1089], ["Si", 0.0, 0.1667, 0.1089], ["C", 0.1667, 0.6667, 0.1226], ["C", 0.3333, 0.0, 0.1226], ["C", 0.1667, 0.1667, 0.1226], ["C", 0.3333, 0.5, 0.1226], ["C", 0.5, 0.8333, 0.1226], ["C", 0.5, 0.3333, 0.1226], ["C", 0.6667, 0.6667, 0.1226], ["C", 0.8333, 0.0, 0.1226], ["C", 0.6667, 0.1667, 0.1226], ["C", 0.8333, 0.5, 0.1226], ["C", 0.0, 0.8333, 0.1226], ["C", 0.0, 0.3333, 0.1226], ["Si", 0.1667, 0.6667, 0.1634], ["Si", 0.3333, 0.0, 0.1634], ["Si", 0.1667, 0.1667, 0.1634], ["Si", 0.3333, 0.5, 0.1634], ["Si", 0.5, 0.8333, 0.1634], ["Si", 0.5, 0.3333, 0.1634], ["Si", 0.6667, 0.6667, 0.1634], ["Si", 0.8333, 0.0, 0.1634], ["Si", 0.6667, 0.1667, 0.1634], ["Si", 0.8333, 0.5, 0.1634], ["Si", 0.0, 0.8333, 0.1634], ["Si", 0.0, 0.3333, 0.1634], ["C", 1.0, 0.5, 0.1769], ["C", 0.1667, 0.8333, 0.1769], ["C", 0.0, 0.0, 0.1769], ["C", 0.1667, 0.3333, 0.1769], ["C", 0.3333, 0.6667, 0.1769], ["C", 0.3333, 0.1667, 0.1769], ["C", 0.5, 0.5, 0.1769], ["C", 0.6667, 0.8333, 0.1769], ["C", 0.5, 1.0, 0.1769], ["C", 0.6667, 0.3333, 0.1769], ["C", 0.8333, 0.6667, 0.1769], ["C", 0.8333, 0.1667, 0.1769], ["Si", 1.0, 0.5, 0.2178], ["Si", 0.1667, 0.8333, 0.2178], ["Si", 0.0, 0.0, 0.2178], ["Si", 0.1667, 0.3333, 0.2178], ["Si", 0.3333, 0.6667, 0.2178], ["Si", 0.3333, 0.1667, 0.2178], ["Si", 0.5, 0.5, 0.2178], ["Si", 0.6667, 0.8333, 0.2178], ["Si", 0.5, 1.0, 0.2178], ["Si", 0.6667, 0.3333, 0.2178], ["Si", 0.8333, 0.6667, 0.2178], ["Si", 0.8333, 0.1667, 0.2178], ["C", 0.1667, 0.6667, 0.2315], ["C", 0.3333, 0.0, 0.2315], ["C", 0.1667, 0.1667, 0.2315], ["C", 0.3333, 0.5, 0.2315], ["C", 0.5, 0.8333, 0.2315], ["C", 0.5, 0.3333, 0.2315], ["C", 0.6667, 0.6667, 0.2315], ["C", 0.8333, 0.0, 0.2315], ["C", 0.6667, 0.1667, 0.2315], ["C", 0.8333, 0.5, 0.2315], ["C", 0.0, 0.8333, 0.2315], ["C", 0.0, 0.3333, 0.2315], ["H", 0.1667, 0.6667, 0.2546], ["H", 0.3333, 0.0, 0.2546], ["H", 0.1667, 0.1667, 0.2546], ["H", 0.3333, 0.5, 0.2546], ["H", 0.5, 0.8333, 0.2546], ["H", 0.5, 0.3333, 0.2546], ["H", 0.6667, 0.6667, 0.2546], ["H", 0.8333, 0.0, 0.2546], ["H", 0.6667, 0.1667, 0.2546], ["H", 0.8333, 0.5, 0.2546], ["H", 0.0, 0.8333, 0.2546], ["H", 0.0, 0.3333, 0.2546], ["Al", 0.7564, 0.6029, 0.8451], ["Al", 0.2392, 0.1886, 0.8153], ["Al", 0.9218, 0.0015, 0.7942], ["O", 0.2346, 0.1654, 0.6961], ["O", 0.8594, 0.5377, 0.6945], ["O", 0.7421, 0.2523, 0.6732], ["O", 0.2852, 0.4537, 0.6842], ["O", 0.9121, 0.2565, 0.8368], ["O", 0.8397, 0.7836, 0.6721], ["O", 0.5055, 0.9902, 0.9645], ["O", 0.8273, 0.1556, 0.9654], ["O", 0.5371, 0.5139, 0.6275], ["O", 0.2922, 0.8899, 0.7292], ["Al", 0.2848, 0.7002, 0.8354], ["Al", 0.754, 0.0964, 0.8373], ["Al", 0.7985, 0.461, 0.7888], ["Al", 0.4703, 0.9799, 0.928], ["O", 0.6781, 0.492, 0.9208], ["O", 0.9802, 0.7839, 0.7265], ["O", 0.1754, 0.4408, 0.7744], ["Al", 0.9266, 0.7387, 0.7631], ["O", 0.9785, 0.1865, 0.6808], ["Al", 0.2726, 0.3655, 0.7569], ["Zn", 0.0729, 0.4498, 0.9379], ["Al", 0.2463, 0.0778, 0.9258], ["O", 0.5083, 0.5131, 0.966], ["O", 0.5078, 0.8561, 0.9083], ["O", 0.6165, 0.3177, 0.7943], ["Al", 0.5729, 0.6473, 0.7476], ["O", 0.7568, 0.9636, 0.812], ["O", 0.9944, 0.5081, 0.6292], ["O", 0.3015, 0.7348, 0.7757], ["O", 0.541, 0.7991, 0.7451], ["O", 0.6549, 0.341, 0.6284], ["Al", 0.8166, 0.1767, 0.6962], ["Al", 0.3711, 0.6727, 0.9014], ["Al", 0.6815, 0.7015, 0.6475], ["O", 0.1417, 0.3017, 0.6285], ["O", 0.3886, 0.2383, 0.912], ["O", 0.5995, 0.1602, 0.9178], ["O", 0.8466, 0.6094, 0.8119], ["Al", 0.461, 0.2139, 0.7701], ["O", 0.2954, 0.934, 0.918], ["O", 0.684, 0.8311, 0.9643], ["O", 0.6512, 0.0081, 0.692], ["O", 0.4892, 0.988, 0.631], ["Al", 0.3578, 0.5188, 0.9517], ["O", 0.1184, 0.8236, 0.6772], ["O", 0.5337, 0.6517, 0.6727], ["O", 0.7977, 0.0587, 0.918], ["O", 0.8731, 0.2933, 0.728], ["Al", 0.1589, 0.2731, 0.6967], ["Al", 0.4779, 0.5028, 0.6974], ["O", 0.1668, 0.8533, 0.6278], ["O", 0.5052, 0.3647, 0.6806], ["O", 0.5888, 0.1106, 0.8346], ["O", 0.4165, 0.4805, 0.7347], ["O", 0.452, 0.5836, 0.919], ["O", 0.6932, 0.9417, 0.8623], ["O", 0.1604, 0.8171, 0.9655], ["O", 0.2279, 0.3393, 0.8287], ["O", 0.3521, 0.1937, 0.6277], ["Al", 0.4691, 0.7516, 0.7809], ["O", 0.841, 0.6857, 0.627], ["O", 0.7587, 0.7878, 0.9116], ["O", 0.8152, 0.5426, 0.7548], ["O", 0.8025, 0.6449, 0.9638], ["O", 0.8604, 0.8485, 0.7732], ["Zn", 0.0456, 0.8171, 0.8269], ["Al", 0.6525, 0.6324, 0.938], ["Al", 0.2938, 0.8879, 0.6586], ["Zn", 0.4029, 0.5045, 0.843], ["O", 0.8827, 0.3813, 0.9214], ["O", 0.3439, 0.6609, 0.9665], ["Al", 0.5777, 0.2759, 0.8329], ["O", 0.1183, 0.275, 0.7336], ["Al", 0.1555, 0.761, 0.9305], ["O", 0.4683, 0.797, 0.8187], ["O", 0.6626, 0.6272, 0.7182], ["O", 0.9848, 0.5231, 0.9658], ["O", 0.382, 0.1687, 0.8317], ["O", 0.2063, 0.6327, 0.9175], ["O", 0.0887, 0.7669, 0.7806], ["O", 0.3441, 0.6334, 0.8643], ["O", 0.1406, 0.5533, 0.8183], ["O", 0.3281, 0.6504, 0.6285], ["O", 0.3191, 0.2555, 0.7794], ["Al", 0.5923, 0.0835, 0.6629], ["O", 0.673, 0.8299, 0.6268], ["Al", 0.3553, 0.6222, 0.664], ["Al", 0.9983, 0.8307, 0.6486], ["O", 0.4231, 0.0606, 0.6769], ["Al", 0.6317, 0.8125, 0.8332], ["Al", 0.5002, 0.3431, 0.6427], ["O", 0.3075, 0.1379, 0.963], ["Al", 0.5568, 0.304, 0.9269], ["O", 0.6112, 0.6462, 0.8438], ["Al", 0.8316, 0.687, 0.7029], ["Al", 0.8469, 0.5228, 0.9395], ["Al", 0.997, 0.3015, 0.7569], ["Al", 0.0675, 0.3536, 0.8153], ["O", 0.0808, 0.5961, 0.7344], ["O", 0.3892, 0.0302, 0.7854], ["O", 0.6699, 0.3343, 0.9624], ["O", 0.0763, 0.9829, 0.9087], ["Al", 0.3989, 0.0103, 0.8241], ["O", 0.4846, 0.2171, 0.7339], ["O", 0.9075, 0.7559, 0.8617], ["Al", 0.7711, 0.2048, 0.9318], ["O", 0.8356, 0.1487, 0.6279], ["Zn", 0.4729, 0.8693, 0.7128], ["Zn", 0.8411, 0.4376, 0.6551], ["Al", 0.1227, 0.5829, 0.7773], ["Al", 0.1279, 0.7633, 0.7127], ["Al", 0.4035, 0.1856, 0.7], ["O", 0.9893, 0.0087, 0.9649], ["O", 0.9368, 0.4165, 0.7803], ["Al", 0.6876, 0.9006, 0.8987], ["O", 0.9844, 0.1857, 0.7857], ["O", 0.9745, 0.6857, 0.918], ["Al", 0.9881, 0.1543, 0.6431], ["O", 0.0015, 0.9952, 0.6299], ["O", 0.253, 0.8483, 0.8364], ["O", 0.5278, 0.6267, 0.7846], ["O", 0.3358, 0.7661, 0.6796], ["O", 0.1828, 0.37, 0.9619], ["Al", 0.8926, 0.4751, 0.7275], ["Al", 0.2681, 0.8736, 0.7661], ["Al", 0.9394, 0.8126, 0.8991], ["O", 0.6636, 0.4217, 0.854], ["O", 0.0768, 0.018, 0.8143], ["Al", 0.8352, 0.996, 0.951]]}, "definitions": "The barrier for holes is the channel's valence edge less the insulator's, and that for electrons is the insulator's conduction edge less the channel's. By our own rule, the glass's valence edge passes over one filled level for every 20 anions, which in oxides usually puts it 0.2 to 0.7 eV under the highest, and with nitrogen can put it further. Its conduction edge passes over up to as many empty levels that are spread over fewer than ten atoms.", "run_times": ["r²SCAN and HSE06 on the channel's crystal (8 atoms): 8 s on 16 vCPUs (Intel Xeon).", "melt, quench and vibrations of the glass with PET-MAD, 6 runs (125 atoms): 2,875 to 2,987 s each on 4 vCPUs (AMD EPYC).", "r²SCAN relaxation of the glass in the DFT code, 6 runs (125 atoms): 141 to 419 s each on 16 vCPUs (AMD EPYC, Intel Xeon).", "levels of the glass in the DFT code, once with HSE06 and twice with dielectric-dependent PBE0, 6 runs (125 atoms): 167 to 326 s each on 16 vCPUs (AMD EPYC, Intel Xeon).", "melt and quench of the insulator on the channel with PET-MAD, 10 runs (300 atoms): 976 to 2,185 s each on 16 vCPUs (AMD EPYC).", "r²SCAN relaxation of the stack in the DFT code, 10 runs (396 atoms): 149 to 284 s each on 16 vCPUs (AMD EPYC, Intel Xeon)."]}